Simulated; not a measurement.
{"series": "A free film of polar orthorhombic (Pca2₁) Hf0.5Zr0.5O2 with (001) faces, 6 layers of cations thick, at its crystal's own lattice, with n × (H2O taken up) on each face of the cell", "what_changes": "the number n", "about": "These values are gathered from the members' own records, and the series may have further members that aren't given here. A pair of members is compared in the methods that have both. The methods disagree on it if two put it in opposite orders, each by more than any stated margin, and it's otherwise too close to tell if one is within that margin. Signs are counted likewise. A percentage is null where the mean size is within the margin. Agreement between methods doesn't show that they're right.", "quantities": [{"quantity": "the film's energy over the compound's usual crystal, against free H2O at 0 K, in meV per cation", "methods_and_checks": ["Single points, in VASP unless another code is named, on r²SCAN+rVV10 structures that the learned potential PET-MAD searched, at 0 K with static nuclei. One-shot HSE06 is HSE06's energy and levels on r²SCAN+rVV10's orbitals, without self-consistency. r²SCAN+rVV10's adsorption energies of water, with no vibrations, against 10 heats measured on oxides' powders: 39% off on average (our mark is 25%), and 10 are too large in size; the changes between them are 59% off (mark 50%), and 26 of 33 go the right way. This missed our marks. r²SCAN+rVV10's adsorption energies of water and ammonia, with no vibrations, against 6 from thermal desorption off single faces of TiO2 and MgO: 24% off on average (our mark is 25%), and 5 are too large in size; the changes between them are 40% off (mark 50%), and 6 of 6 go the right way. This met our marks. r²SCAN+rVV10's surface energies with water, against 7 measured on powders: 62% off on average (our mark is 25%), and 0 are too large in size; the changes between them are 92% off (mark 50%), and 13 of 17 go the right way. This missed our marks. A search with twice the effort, from another seed, found a lower form, by over 0.02 J/m², in 3 of 34 films with an ending or moved ions that keep their phase. The largest gain was 0.09 J/m², or 8% of their mean surface energy. The records give the forms so found, but a film with no such start may have missed as much."], "members": [{"member": "n = 1", "note": "It has left its phase, as it was cut.", "r²SCAN+rVV10": 217.9, "r²SCAN": 178.4, "PBEsol": 163.1, "LDA": 152.6, "one-shot HSE06": 174.2, "HSE06": 172.8}, {"member": "n = 2", "note": "It has left its phase, as it was cut, and its middle fits the monoclinic (P2₁/c) crystal.", "r²SCAN+rVV10": 5.1, "r²SCAN": 0.1, "PBEsol": -11.9, "LDA": -120.7, "one-shot HSE06": 24.8, "HSE06": 23.2}, {"member": "n = 3", "note": "It has left its phase, as it was cut, and its middle fits the monoclinic (P2₁/c) crystal. Some of its molecules are on no cation, and its levels depend on how those are turned, so they aren't compared.", "r²SCAN+rVV10": -102.9, "r²SCAN": -91.0, "PBEsol": -112.9, "LDA": -265.3, "one-shot HSE06": -48.8, "HSE06": -51.3}, {"member": "n = 4", "note": "It has left its phase, as it was cut, and its middle fits the monoclinic (P2₁/c) crystal. Some of its molecules are on no cation, and its levels depend on how those are turned, so they aren't compared.", "r²SCAN+rVV10": -249.7, "r²SCAN": -217.7, "PBEsol": -252.4, "LDA": -461.0, "one-shot HSE06": -153.4, "HSE06": -157.4}], "agreement": {"margin": 3.0, "all methods": {"on_each_member's_sign": {"agree": 3, "disagree": 1}, "on_each_pair's_order": {"agree": 6, "disagree": 0}}, "r²SCAN against r²SCAN+rVV10": {"on_each_member's_sign": {"agree": 3, "disagree": 0, "too_close_to_tell": 1}, "on_each_pair's_order": {"agree": 6, "disagree": 0}, "mean_difference": -0.15, "mean_absolute_difference_as_percent_of_the_mean_size": 15.4, "mean_absolute_difference_in_changes_between_members_as_percent_of_their_mean_size": 15.3}, "PBEsol against r²SCAN+rVV10": {"on_each_member's_sign": {"agree": 3, "disagree": 1}, "on_each_pair's_order": {"agree": 6, "disagree": 0}, "mean_difference": -21.1, "mean_absolute_difference_as_percent_of_the_mean_size": 14.7, "mean_absolute_difference_in_changes_between_members_as_percent_of_their_mean_size": 10.8}, "LDA against r²SCAN+rVV10": {"on_each_member's_sign": {"agree": 3, "disagree": 1}, "on_each_pair's_order": {"agree": 6, "disagree": 0}, "mean_difference": -141.0, "mean_absolute_difference_as_percent_of_the_mean_size": 98.1, "mean_absolute_difference_in_changes_between_members_as_percent_of_their_mean_size": 31.4}, "one-shot HSE06 against r²SCAN+rVV10": {"on_each_member's_sign": {"agree": 4, "disagree": 0}, "on_each_pair's_order": {"agree": 6, "disagree": 0}, "mean_difference": 31.6, "mean_absolute_difference_as_percent_of_the_mean_size": 37.1, "mean_absolute_difference_in_changes_between_members_as_percent_of_their_mean_size": 30.1}, "HSE06 against r²SCAN+rVV10": {"on_each_member's_sign": {"agree": 4, "disagree": 0}, "on_each_pair's_order": {"agree": 6, "disagree": 0}, "mean_difference": 29.2, "mean_absolute_difference_as_percent_of_the_mean_size": 36.0, "mean_absolute_difference_in_changes_between_members_as_percent_of_their_mean_size": 29.5}}}, {"quantity": "the film's gap, in eV", "methods_and_checks": ["Single points, in VASP unless another code is named, on r²SCAN+rVV10 structures that the learned potential PET-MAD searched, at 0 K with static nuclei. One-shot HSE06 is HSE06's energy and levels on r²SCAN+rVV10's orbitals, without self-consistency. The crystals' ionisation energies in HSE06, one-shot or self-consistent, against 9 from photoemission on oxides and GaN: 7% off on average (our mark is 10%), and 3 are too large in size; the changes between them are 71% off (mark 50%), and 24 of 27 go the right way. This missed our marks. A search with twice the effort, from another seed, found a lower form, by over 0.02 J/m², in 3 of 34 films with an ending or moved ions that keep their phase. The largest gain was 0.09 J/m², or 8% of their mean surface energy. The records give the forms so found, but a film with no such start may have missed as much. With hydrogen on the faces, the levels depend on which of several nearly tied arrangements is lowest. In 33 of our first 94 watered films with several forms, those within 0.1 eV of each other differed by over 0.5 eV in the vacuum's step, and by up to 1.9 eV, or 30% of an ionisation energy. One-shot gaps are wider than self-consistent ones by 10% in TiO2, 32% in CeO2, and within 5% of them in our other compounds that had both."], "members": [{"member": "n = 1", "note": "It has left its phase, as it was cut.", "r²SCAN+rVV10": 4.44, "one-shot HSE06": 5.67, "HSE06": 5.56}, {"member": "n = 2", "note": "It has left its phase, as it was cut, and its middle fits the monoclinic (P2₁/c) crystal.", "r²SCAN+rVV10": 4.44, "one-shot HSE06": 5.2, "HSE06": 5.09}, {"member": "n = 3", "note": "It has left its phase, as it was cut, and its middle fits the monoclinic (P2₁/c) crystal. Some of its molecules are on no cation, and its levels depend on how those are turned, so they aren't compared."}, {"member": "n = 4", "note": "It has left its phase, as it was cut, and its middle fits the monoclinic (P2₁/c) crystal. Some of its molecules are on no cation, and its levels depend on how those are turned, so they aren't compared."}], "agreement": {"margin": 0.05, "all methods": {"on_each_member's_sign": {"agree": 2, "disagree": 0}, "on_each_pair's_order": {"agree": 0, "disagree": 0, "too_close_to_tell": 1}}, "one-shot HSE06 against r²SCAN+rVV10": {"on_each_member's_sign": {"agree": 2, "disagree": 0}, "on_each_pair's_order": {"agree": 0, "disagree": 0, "too_close_to_tell": 1}, "mean_difference": 0.995, "mean_absolute_difference_as_percent_of_the_mean_size": 22.4, "mean_absolute_difference_in_changes_between_members_as_percent_of_their_mean_size": null}, "HSE06 against r²SCAN+rVV10": {"on_each_member's_sign": {"agree": 2, "disagree": 0}, "on_each_pair's_order": {"agree": 0, "disagree": 0, "too_close_to_tell": 1}, "mean_difference": 0.885, "mean_absolute_difference_as_percent_of_the_mean_size": 19.9, "mean_absolute_difference_in_changes_between_members_as_percent_of_their_mean_size": null}}}, {"quantity": "the vacuum's level beside the polarisation's negative face, over that beside its positive one, in eV", "methods_and_checks": ["Single points, in VASP unless another code is named, on r²SCAN+rVV10 structures that the learned potential PET-MAD searched, at 0 K with static nuclei. One-shot HSE06 is HSE06's energy and levels on r²SCAN+rVV10's orbitals, without self-consistency. It hasn't been checked against measurements. A search with twice the effort, from another seed, found a lower form, by over 0.02 J/m², in 3 of 34 films with an ending or moved ions that keep their phase. The largest gain was 0.09 J/m², or 8% of their mean surface energy. The records give the forms so found, but a film with no such start may have missed as much. With hydrogen on the faces, the levels depend on which of several nearly tied arrangements is lowest. In 33 of our first 94 watered films with several forms, those within 0.1 eV of each other differed by over 0.5 eV in the vacuum's step, and by up to 1.9 eV, or 30% of an ionisation energy."], "members": [{"member": "n = 1", "note": "It has left its phase, as it was cut.", "r²SCAN+rVV10": 0.41, "r²SCAN": 0.41, "PBEsol": 0.4, "LDA": 0.41}, {"member": "n = 2", "note": "It has left its phase, as it was cut, and its middle fits the monoclinic (P2₁/c) crystal.", "r²SCAN+rVV10": 0.44, "r²SCAN": 0.44, "PBEsol": 0.43, "LDA": 0.44}], "agreement": {"margin": 0.05, "all methods": {"on_each_member's_sign": {"agree": 2, "disagree": 0}, "on_each_pair's_order": {"agree": 0, "disagree": 0, "too_close_to_tell": 1}}, "r²SCAN against r²SCAN+rVV10": {"on_each_member's_sign": {"agree": 2, "disagree": 0}, "on_each_pair's_order": {"agree": 0, "disagree": 0, "too_close_to_tell": 1}, "mean_difference": 0.0, "mean_absolute_difference_as_percent_of_the_mean_size": 0.0, "mean_absolute_difference_in_changes_between_members_as_percent_of_their_mean_size": null}, "PBEsol against r²SCAN+rVV10": {"on_each_member's_sign": {"agree": 2, "disagree": 0}, "on_each_pair's_order": {"agree": 0, "disagree": 0, "too_close_to_tell": 1}, "mean_difference": -0.01, "mean_absolute_difference_as_percent_of_the_mean_size": 2.4, "mean_absolute_difference_in_changes_between_members_as_percent_of_their_mean_size": null}, "LDA against r²SCAN+rVV10": {"on_each_member's_sign": {"agree": 2, "disagree": 0}, "on_each_pair's_order": {"agree": 0, "disagree": 0, "too_close_to_tell": 1}, "mean_difference": 0.0, "mean_absolute_difference_as_percent_of_the_mean_size": 0.0, "mean_absolute_difference_in_changes_between_members_as_percent_of_their_mean_size": null}}}]}